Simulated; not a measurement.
{"formula": "La12Si6Bi", "space_group": "Im-3", "property": "magnetic ground state among collinear orders", "method": {"name": "r²SCAN", "program": "dft", "known_error": "On metals with no moment on V to Ni or in an f shell in our tests, it told rightly whether a magnet has a net moment or is an antiferromagnet in 4 of 7, gave moments to 7 of 18 that have no magnetic order, and made weak magnets' moments several times too large. Its competing phases and elements may have used any of our builds. Put on one zero, their energies agreed within 0.13 meV per atom in nine of ten, but about one magnetic run in fifty ended in another state."}, "notes": ["The moments are spins alone, and a site's is that within a sphere whose radius is about 0.4 of its atom's shortest bond.", "The values with spin–orbit coupling rest on a further run, with no atom moved and the spins started along c. All the others leave it out.", "The polarisation is averaged over about 0.1 eV."], "caution": "Some of these results are doubtful; see the notes after them.", "values": {"magnetic_order": "ferromagnetic", "kind_of_order_is_decided_in_this_method": false, "net_moment_μB_per_formula_unit": 2.79, "magnetisation_T": 0.056, "site_moments_μB": {"La": 0.09, "Bi": -0.07}, "spin_polarisation_at_fermi_level_percent": 68, "with_spin_orbit": {"net_spin_moment_μB_per_formula_unit": 2.54}, "without_it_on_the_same_k_points": {"net_spin_moment_μB_per_formula_unit": 2.53}, "list_of_orders": [{"order": "parallel spins", "energy_meV_per_magnetic_atom": 0}, {"order": "no moments", "energy_meV_per_magnetic_atom": 5.1}]}, "structure": {"cell": {"a": 10.527}, "sites": [["La", "24g", 0, 0.1909, 0.2968], ["Si", "12e", 0.1112, 0, 0.5], ["Bi", "2a", 0, 0, 0]], "relaxed_in": "r²SCAN", "starting_structure": "a calculated one from the Alexandria database"}, "ground_state": {"method": "r²SCAN", "program": "dft", "energy_above_hull_meV_per_atom": 65}, "notes_on_the_results": {"notes": ["By their coarse meshes of k-points, the list's energies can be several meV off.", "The magnetic order is undecided, since a rougher run with opposed spins, which are slight within the atomic spheres, ended near or below parallel spins and wasn't followed up. The values are for the lowest of the other states. DFT often gives a metal weak moments that the real one lacks, so this one's may not be real.", "No state is clearly lower than this one, of those found from eight collinear starts. The list's distances and energies, per La, are from rougher runs with fewer k-points, on the structure relaxed from parallel spins. With the two compared states relaxed and with the full k-points, the best other state lies 4.2 meV per La higher. One rougher run, whose opposed spins are slight within the atomic spheres, ended 1.8 meV per La above parallel spins, and isn't counted among the other states. So parallel spins may lead by less or not at all."]}}